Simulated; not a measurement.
{"material": "RuO₂ on ZnTe(110)", "family": "semiconductors under one contact", "design": {"semiconductor": "ZnTe", "face": "(110)", "contact": "RuO2"}, "name": "RuO₂ on ZnTe(110)", "semiconductor": "ZnTe", "semiconductor_face": "(110)", "contact": "RuO2", "contact_structure": "rutile type", "contact_space_group": "P4_2/mnm", "spin": "none, so any magnetic order is left out", "terminating_element": null, "segregated_element": null, "method": "Periodic cells of alternating semiconductor and contact, each with two interfaces and its own orientation of the contact, which takes the strain. The learned potential PET-MAD chose each cell's endings and arrangement. Our DFT code then relaxed all but the semiconductor's middle in r²SCAN (PAW, 480 eV). A barrier joins r²SCAN's Fermi level to the bulk's HSE06 band edges through the electrostatic potential in that middle, with spin–orbit coupling in the valence edge. It and the interface energy are means of the cell's two interfaces. The interface energy is against the bulk semiconductor and the strained contact, whose strain energy is the learned potential's, at the chemical potentials given, and against the pure element for any added atoms. A relaxation has settled once its forces are under 0.12 eV/Å and the next step promises under 0.03 eV, or once they are under 0.35 eV/Å and two steps have gained under 0.03 eV.", "check_against_measurements": {"summary": "The calculated electron barriers were compared with 84 published values, for cleanly laid metals and a few silicides on 16 semiconductors, and their difference between two semiconductors under one contact was 0.42 eV off (root mean square), or 0.38 eV without two partly finished cases. Diamond, SiC, GaN and ZnO were then set aside, as their barriers had been 0.6 to 1.2 eV off in separate checks of changing the contact, and on the other eleven it was 0.30 eV off, against 0.58 eV for predicting none, with barriers that were 0.16 eV too low on average, and nearly 0.4 eV on ZnS, ZnTe and CdTe. The difference between two contacts on one III–V crystal was worse than predicting none, and so was that between two nitrides or other such compounds on Si or Ge. On Ge, counting a later comparison, six of the seven contacts that were calculated under 0.35 eV measure 0.49 to 0.60. The ordered alloys, InAs, GaSb, AlSb, AlP, BP, BAs, BeTe, CdSe, the polar faces of CdS, compound contacts on any of these but Si and Ge, hole barriers, interface energies and the effect of changing the face are unchecked.", "properties": {"electron barrier": {"bar": "missed, with an error in a change of 0.42 eV, against a bar of 0.40 and 1.50 for predicting no change, once two partly finished cases are counted", "least_change_taken_as_resolved": "0.45 eV"}}, "failed": {"a barrier's change between two contacts on one III–V crystal": "an error in a change of 0.22 eV, against a bar of 0.40 and 0.17 for predicting no change", "a barrier's change between two nitrides or other such compounds on Si or Ge": "an error in a change of 0.36 eV, against a bar of 0.40 and 0.26 for predicting no change"}}, "notes": ["every interface is clean and at 0 K; the search lets the outer 3 to 4 Å of each crystal mix, which for a reactive metal can take up most or all of the contact, as that may be only 11 Å thick", "the search is short and can miss the lowest arrangement, and the barriers have no image lowering or band bending", "the k-mesh is shifted to leave out the zone's centre, so states at a band's very edge aren't sampled; a negative barrier means that the Fermi level lies in the band, and its size is rough", "VASP supplied the band edges' small steps from the k-mesh to the true extrema, and the spin–orbit shift"], "caution": "Some of these results are doubtful; see the notes after them.", "electron_barrier_eV": 1.49, "hole_barrier_eV": 0.47, "hse06_band_gap_eV": 1.96, "interface_energy_J_per_m2": -0.04, "values_are": "means over the cells", "cells_without_a_result": 0, "barrier_standard_error_eV": 0.3, "barrier_standard_error_is": "from the difference between a cell's two interfaces", "chemical_potentials_against_the_elements_eV": {"Zn": -0.57, "Te": -0.57, "Ru": -1.77, "O": -0.89}, "cells": [{"contact_face": "(100)", "contact_strains_percent": [-1.6, -3.5], "area_angstrom2": 52.9, "formula": "O50Ru20Te24Zn27", "electron_barrier_eV": 1.35, "hole_barrier_eV": 0.6, "interface_energy_J_per_m2": -0.14, "rough_electron_barriers_at_the_semiconductors_upper_and_lower_faces_from_the_field_in_its_middle_eV": [2.15, 0.55], "k_mesh": [4, 4, 1], "largest_force_eV_per_angstrom": 0.061, "relaxation_settled": true, "thickest_mixed_layer_angstrom": 1.7, "contact_atoms": 70, "contact_atoms_over_3.6_angstrom_from_the_semiconductors": 37, "structure_from_the_learned_potential": {"lattice_angstrom": [[4.324, 6.115, 0.0], [-4.324, 6.115, 0.0], [-0.238, -1.125, 40.178]], "species": ["O", "O", "O", "O", "O", "O", "O", "O", "Ru", "Ru", "Ru", "Ru", "O", "O", "O", "O", "O", "O", "O", "Te", "Te", "Zn", "Zn", "O", "O", "O", "Te", "Zn", "Zn", "Te", "Zn", "Te", "Te", "Zn", "Te", "Te", "Zn", "Zn", "Te", "Te", "Zn", "Zn", "Te", "Te", "Zn", "Zn", "Te", "Te", "Zn", "Zn", "Te", "Te", "Zn", "Zn", "Te", "Te", "Zn", "Zn", "Te", "Te", "Zn", "Zn", "Zn", "Zn", "Te", "Te", "Te", "Te", "Zn", "Zn", "O", "Zn", "Zn", "Zn", "O", "O", "O", "O", "O", "O", "O", "Ru", "Ru", "Ru", "Ru", "O", "O", "O", "O", "O", "O", "O", "O", "Ru", "Ru", "Ru", "Ru", "O", "O", "O", "O", "O", "O", "O", "O", "Ru", "Ru", "Ru", "Ru", "O", "O", "O", "O", "O", "O", "O", "O", "Ru", "Ru", "Ru", "Ru"], "cartesian_positions_angstrom": [[1.728, 2.972, -16.48], [-2.59, 6.021, -16.477], [1.674, 6.028, -16.475], [1.717, 9.079, -16.428], [-0.43, 1.426, -15.967], [-0.464, 7.541, -15.937], [-0.48, 10.668, -15.934], [-0.431, 4.413, -15.92], [-1.301, 5.951, -15.142], [-1.305, 9.132, -15.092], [2.946, 6.078, -15.061], [-1.307, 2.876, -15.006], [2.234, 4.545, -14.072], [-2.017, 7.492, -14.0], [-1.794, 4.515, -13.942], [1.991, 7.525, -13.972], [0.131, 9.272, -13.642], [0.015, 12.13, -13.575], [0.018, 2.769, -13.319], [-3.404, 7.358, -12.642], [0.543, 7.811, -12.529], [-0.935, 10.558, -12.449], [-1.137, 3.965, -12.227], [-1.134, 8.718, -11.488], [1.836, 8.777, -11.479], [-0.28, 11.689, -11.023], [0.092, 4.487, -9.938], [-1.965, 9.059, -9.787], [-2.207, 3.158, -9.575], [-0.022, 10.774, -9.311], [-0.032, 6.022, -7.632], [-2.126, 7.642, -7.592], [2.088, 7.634, -7.566], [-0.01, 0.198, -7.359], [0.0, 10.701, -5.405], [0.0, 4.586, -5.405], [2.162, 3.057, -5.405], [-2.162, 3.057, -5.405], [-2.162, 7.643, -3.243], [2.162, 7.643, -3.243], [-4.324, 6.115, -3.243], [0.0, 6.115, -3.243], [0.0, 10.701, -1.081], [0.0, 4.586, -1.081], [-2.162, 9.172, -1.081], [-2.162, 3.057, -1.081], [-2.162, 7.643, 1.081], [2.162, 7.643, 1.081], [-4.324, 6.115, 1.081], [0.0, 6.115, 1.081], [0.0, 10.701, 3.243], [0.0, 4.586, 3.243], [-2.162, 9.172, 3.243], [-2.162, 3.057, 3.243], [-2.162, 7.643, 5.405], [2.162, 7.643, 5.405], [-4.324, 6.115, 5.405], [0.0, 6.115, 5.405], [0.014, 10.664, 7.513], [-0.014, 4.578, 7.536], [2.15, 3.086, 7.581], [2.172, 9.1, 7.646], [4.212, 6.164, 9.575], [0.176, 6.154, 9.636], [-2.167, 7.585, 9.698], [2.186, 7.777, 9.88], [-0.344, 10.814, 11.822], [-0.513, 4.958, 11.885], [-1.878, 8.714, 12.01], [1.031, 9.47, 13.574], [-2.579, 8.03, 13.689], [0.77, 6.369, 13.667], [0.557, 3.452, 13.683], [-3.615, 6.398, 13.704], [1.836, 7.875, 14.088], [-2.511, 4.945, 14.279], [1.752, 4.834, 14.311], [-0.414, 9.483, 14.975], [-0.589, 6.512, 15.115], [3.764, 6.37, 15.148], [-0.595, 3.36, 15.157], [-1.448, 8.07, 15.795], [2.846, 4.796, 15.822], [2.781, 7.92, 15.835], [-1.526, 4.94, 15.867], [1.879, 6.371, 16.65], [-2.433, 6.502, 16.647], [1.871, 9.484, 16.666], [1.826, 3.354, 16.709], [-0.29, 7.987, 17.331], [-0.253, 11.0, 17.339], [-0.311, 4.903, 17.363], [-0.332, 1.832, 17.356], [-3.69, 6.443, 18.151], [0.596, 3.364, 18.183], [0.624, 6.421, 18.155], [0.638, 9.491, 18.174], [1.506, 4.903, 19.025], [1.523, 7.948, 19.019], [-2.792, 4.909, 19.016], [-2.81, 7.961, 19.03], [3.684, 6.422, 19.628], [-0.654, 3.368, 19.65], [-0.642, 6.437, 19.636], [-0.636, 9.491, 19.64], [2.791, 4.902, 20.485], [2.784, 7.944, 20.486], [-1.535, 4.903, 20.491], [-1.529, 7.965, 20.488], [1.906, 6.426, 21.361], [1.913, 9.477, 21.363], [-2.406, 6.436, 21.353], [1.906, 3.379, 21.351], [-0.242, 11.01, 21.935], [-0.25, 1.83, 21.928], [-0.263, 4.903, 21.949], [-0.258, 7.969, 21.95], [-3.688, 6.436, 22.803], [0.614, 3.359, 22.8], [0.612, 6.435, 22.822], [0.627, 9.482, 22.827]]}, "structure_relaxed_in_r2scan": {"lattice_angstrom": [[4.324, 6.115, 0.0], [-4.324, 6.115, 0.0], [-0.221, -1.146, 40.194]], "species": ["O", "O", "O", "O", "O", "O", "O", "O", "Ru", "Ru", "Ru", "Ru", "O", "O", "O", "O", "O", "O", "O", "Te", "Te", "Zn", "Zn", "O", "O", "O", "Te", "Zn", "Zn", "Te", "Zn", "Te", "Te", "Zn", "Te", "Te", "Zn", "Zn", "Te", "Te", "Zn", "Zn", "Te", "Te", "Zn", "Zn", "Te", "Te", "Zn", "Zn", "Te", "Te", "Zn", "Zn", "Te", "Te", "Zn", "Zn", "Te", "Te", "Zn", "Zn", "Zn", "Zn", "Te", "Te", "Te", "Te", "Zn", "Zn", "O", "Zn", "Zn", "Zn", "O", "O", "O", "O", "O", "O", "O", "Ru", "Ru", "Ru", "Ru", "O", "O", "O", "O", "O", "O", "O", "O", "Ru", "Ru", "Ru", "Ru", "O", "O", "O", "O", "O", "O", "O", "O", "Ru", "Ru", "Ru", "Ru", "O", "O", "O", "O", "O", "O", "O", "O", "Ru", "Ru", "Ru", "Ru"], "cartesian_positions_angstrom": [[1.727, 2.987, -16.481], [-2.589, 6.044, -16.516], [1.698, 6.04, -16.483], [1.721, 9.111, -16.427], [-0.433, 1.452, -15.926], [-0.458, 7.555, -15.942], [-0.472, 10.671, -15.95], [-0.421, 4.455, -15.936], [-1.326, 5.982, -15.161], [-1.317, 9.145, -15.1], [2.948, 6.068, -15.073], [-1.306, 2.943, -15.03], [2.259, 4.554, -14.066], [-2.048, 7.515, -14.024], [-1.779, 4.567, -13.918], [2.028, 7.552, -13.976], [0.141, 9.266, -13.652], [-0.004, 12.163, -13.546], [0.039, 2.816, -13.34], [-3.407, 7.402, -12.663], [0.597, 7.798, -12.594], [-0.914, 10.538, -12.434], [-1.147, 3.943, -12.226], [-1.168, 8.685, -11.511], [1.837, 8.76, -11.484], [-0.268, 11.64, -10.981], [0.089, 4.47, -9.938], [-1.952, 9.017, -9.812], [-2.202, 3.116, -9.575], [-0.016, 10.742, -9.285], [-0.054, 5.992, -7.639], [-2.122, 7.64, -7.587], [2.073, 7.615, -7.547], [-0.014, 0.206, -7.355], [0.0, 10.701, -5.405], [0.0, 4.586, -5.405], [2.162, 3.057, -5.405], [-2.162, 3.057, -5.405], [-2.162, 7.643, -3.243], [2.162, 7.643, -3.243], [-4.324, 6.115, -3.243], [0.0, 6.115, -3.243], [0.0, 10.701, -1.081], [0.0, 4.586, -1.081], [-2.162, 9.172, -1.081], [-2.162, 3.057, -1.081], [-2.162, 7.643, 1.081], [2.162, 7.643, 1.081], [-4.324, 6.115, 1.081], [0.0, 6.115, 1.081], [0.0, 10.701, 3.243], [0.0, 4.586, 3.243], [-2.162, 9.172, 3.243], [-2.162, 3.057, 3.243], [-2.162, 7.643, 5.405], [2.162, 7.643, 5.405], [-4.324, 6.115, 5.405], [0.0, 6.115, 5.405], [0.021, 10.67, 7.508], [-0.01, 4.581, 7.531], [2.154, 3.096, 7.574], [2.177, 9.096, 7.648], [4.213, 6.171, 9.558], [0.177, 6.167, 9.623], [-2.165, 7.598, 9.676], [2.188, 7.784, 9.877], [-0.389, 10.853, 11.816], [-0.53, 4.986, 11.874], [-1.857, 8.681, 12.019], [1.01, 9.479, 13.553], [-2.595, 8.014, 13.683], [0.754, 6.366, 13.69], [0.539, 3.439, 13.65], [-3.648, 6.397, 13.7], [1.785, 7.886, 14.138], [-2.55, 4.943, 14.317], [1.719, 4.815, 14.335], [-0.442, 9.475, 14.956], [-0.612, 6.496, 15.145], [3.732, 6.372, 15.159], [-0.601, 3.357, 15.144], [-1.455, 8.078, 15.812], [2.83, 4.783, 15.838], [2.785, 7.922, 15.86], [-1.531, 4.939, 15.871], [1.884, 6.371, 16.653], [-2.435, 6.493, 16.64], [1.867, 9.487, 16.673], [1.82, 3.35, 16.736], [-0.275, 7.98, 17.33], [-0.263, 11.003, 17.346], [-0.316, 4.904, 17.366], [-0.34, 1.83, 17.354], [-3.691, 6.438, 18.159], [0.596, 3.363, 18.198], [0.627, 6.416, 18.162], [0.641, 9.488, 18.176], [1.523, 4.903, 19.036], [1.551, 7.945, 19.016], [-2.772, 4.903, 19.015], [-2.792, 7.954, 19.04], [3.702, 6.418, 19.642], [-0.634, 3.372, 19.658], [-0.627, 6.438, 19.639], [-0.621, 9.489, 19.645], [2.795, 4.9, 20.494], [2.783, 7.949, 20.49], [-1.533, 4.904, 20.503], [-1.531, 7.962, 20.488], [1.904, 6.428, 21.369], [1.895, 9.477, 21.363], [-2.422, 6.43, 21.361], [1.895, 3.373, 21.353], [-0.258, 11.012, 21.956], [-0.263, 1.831, 21.946], [-0.26, 4.903, 21.968], [-0.267, 7.96, 21.96], [-3.684, 6.436, 22.821], [0.645, 3.359, 22.81], [0.637, 6.433, 22.834], [0.636, 9.475, 22.828]]}}, {"contact_face": "(100)", "contact_strains_percent": [-1.6, -3.5], "area_angstrom2": 79.3, "formula": "O85Ru36Te36Zn42", "electron_barrier_eV": 1.4, "hole_barrier_eV": 0.56, "interface_energy_J_per_m2": -0.08, "rough_electron_barriers_at_the_semiconductors_upper_and_lower_faces_from_the_field_in_its_middle_eV": [1.3, 1.51], "depth_of_the_deepest_atom_whose_bonding_differs_from_the_bulks_angstrom": 4.2, "k_mesh": [4, 4, 1], "largest_force_eV_per_angstrom": 0.093, "relaxation_settled": true, "thickest_mixed_layer_angstrom": 2.1, "contact_atoms": 121, "contact_atoms_over_3.6_angstrom_from_the_semiconductors": 74, "structure_from_the_learned_potential": {"lattice_angstrom": [[4.324, 6.115, 0.0], [-8.647, 6.115, 0.0], [-2.961, 3.312, 42.9]], "species": ["O", "O", "O", "O", "O", "O", "O", "O", "O", "O", "O", "O", "Ru", "Ru", "Ru", "Ru", "Ru", "Ru", "O", "O", "O", "O", "O", "O", "O", "Zn", "O", "O", "O", "O", "O", "Zn", "Zn", "Zn", "Zn", "Te", "O", "Te", "Te", "Te", "Zn", "Zn", "Zn", "Te", "Zn", "Te", "Te", "Zn", "Te", "Te", "Te", "Zn", "Zn", "Zn", "Te", "Te", "Te", "Zn", "Zn", "Zn", "Te", "Te", "Te", "Zn", "Zn", "Zn", "Te", "Te", "Te", "Zn", "Zn", "Zn", "Te", "Te", "Te", "Zn", "Zn", "Zn", "Te", "Te", "Te", "Zn", "Zn", "Zn", "Te", "Zn", "Te", "Zn", "Te", "Zn", "Zn", "Zn", "Zn", "Te", "Te", "Te", "Zn", "Te", "Te", "Zn", "Te", "Te", "O", "Zn", "Zn", "O", "Te", "Zn", "Zn", "Zn", "O", "Zn", "O", "O", "O", "O", "O", "O", "O", "O", "O", "Ru", "Ru", "Ru", "Ru", "Ru", "Ru", "O", "O", "O", "O", "O", "O", "O", "O", "O", "O", "O", "O", "Ru", "Ru", "Ru", "Ru", "Ru", "Ru", "O", "O", "O", "O", "O", "O", "O", "O", "O", "O", "O", "O", "Ru", "Ru", "Ru", "Ru", "Ru", "Ru", "O", "O", "O", "O", "O", "O", "O", "O", "O", "O", "O", "O", "Ru", "Ru", "Ru", "Ru", "Ru", "Ru", "O", "O", "O", "O", "O", "O", "O", "O", "O", "O", "O", "O", "Ru", "Ru", "Ru", "Ru", "Ru", "Ru"], "cartesian_positions_angstrom": [[-7.282, 6.278, -15.826], [-4.375, 7.293, -15.825], [-1.509, 8.371, -15.758], [2.777, 5.327, -15.746], [-0.031, 4.31, -15.723], [-2.936, 3.264, -15.719], [-6.559, 8.799, -15.194], [-5.136, 4.798, -15.09], [-2.202, 5.821, -15.065], [-3.76, 9.864, -15.075], [0.68, 6.87, -15.028], [-0.736, 1.77, -15.041], [-6.941, 5.151, -14.331], [-3.948, 6.17, -14.318], [-5.624, 10.242, -14.277], [-1.08, 7.254, -14.244], [0.456, 3.19, -14.242], [-2.482, 2.149, -14.196], [-5.798, 6.71, -13.636], [-2.888, 7.652, -13.596], [-4.408, 11.525, -13.497], [-1.276, 3.51, -13.472], [0.056, 8.658, -13.437], [1.408, 4.626, -13.295], [-3.649, 5.326, -12.618], [-3.351, 9.123, -12.579], [-0.86, 6.353, -12.562], [-2.197, 10.539, -12.526], [-5.255, 9.089, -12.447], [2.19, 7.388, -12.418], [0.804, 1.913, -12.408], [-1.878, 4.808, -12.182], [-4.74, 3.843, -12.115], [0.92, 6.086, -12.09], [-0.516, 0.431, -11.981], [-6.11, 7.467, -11.937], [-1.255, 4.101, -10.433], [-4.222, 11.056, -9.911], [0.396, 5.009, -9.732], [-4.813, 4.183, -9.488], [-2.508, 3.246, -9.304], [2.434, 3.542, -9.17], [-4.204, 6.027, -7.649], [-2.254, 7.723, -7.657], [-8.567, 6.135, -7.578], [-6.383, 7.658, -7.579], [2.201, 7.598, -7.489], [-0.148, 6.291, -7.41], [-4.324, 4.586, -5.405], [-4.324, 10.701, -5.405], [0.0, 4.586, -5.405], [-2.162, 9.172, -5.405], [-6.486, 9.172, -5.405], [-2.162, 3.057, -5.405], [-2.162, 7.643, -3.243], [-6.486, 7.643, -3.243], [-2.162, 1.529, -3.243], [-4.324, 6.115, -3.243], [-8.647, 6.115, -3.243], [0.0, 6.115, -3.243], [-4.324, 4.586, -1.081], [-4.324, 10.701, -1.081], [0.0, 4.586, -1.081], [-2.162, 9.172, -1.081], [-6.486, 9.172, -1.081], [-2.162, 3.057, -1.081], [-2.162, 7.643, 1.081], [-6.486, 7.643, 1.081], [-2.162, 1.529, 1.081], [-4.324, 6.115, 1.081], [-8.647, 6.115, 1.081], [0.0, 6.115, 1.081], [-4.324, 4.586, 3.243], [-4.324, 10.701, 3.243], [0.0, 4.586, 3.243], [-2.162, 9.172, 3.243], [-6.486, 9.172, 3.243], [-2.162, 3.057, 3.243], [-2.162, 7.643, 5.405], [-6.486, 7.643, 5.405], [-2.162, 1.529, 5.405], [-4.324, 6.115, 5.405], [-8.647, 6.115, 5.405], [0.0, 6.115, 5.405], [-4.335, 10.648, 7.506], [2.104, 3.11, 7.498], [-4.306, 4.554, 7.54], [-2.146, 9.182, 7.578], [-0.002, 4.646, 7.607], [-2.113, 3.029, 7.603], [-4.324, 6.406, 9.356], [-0.144, 0.218, 9.355], [0.183, 6.23, 9.762], [-6.534, 7.721, 9.794], [-2.128, 7.699, 9.869], [-2.137, 1.794, 9.877], [-6.59, 5.898, 11.8], [-4.746, 11.44, 11.892], [0.108, 4.822, 12.062], [-1.856, 6.523, 12.291], [-4.273, 4.976, 12.4], [-4.719, 8.912, 13.127], [-1.249, 7.467, 13.9], [-0.227, 9.093, 14.073], [0.747, 6.278, 14.137], [-2.716, 2.134, 14.242], [-0.828, 2.017, 14.454], [1.92, 3.405, 14.792], [-4.194, 10.676, 15.042], [-5.542, 5.652, 15.023], [-0.064, 3.646, 15.15], [-2.458, 6.758, 15.166], [2.572, 5.178, 15.154], [-7.37, 6.051, 15.22], [-4.304, 7.025, 15.343], [-4.94, 3.933, 15.802], [0.491, 6.434, 16.06], [-2.118, 5.156, 16.132], [-0.935, 1.34, 16.243], [-3.548, 9.345, 16.272], [-6.499, 8.347, 16.266], [2.218, 5.936, 16.984], [-0.375, 4.916, 16.981], [-7.683, 6.97, 17.016], [-4.742, 7.988, 17.037], [-3.31, 3.9, 17.096], [-1.826, 9.055, 17.131], [-4.575, 11.695, 17.752], [-5.926, 6.579, 17.798], [-1.569, 3.57, 17.876], [1.32, 4.46, 17.868], [-2.971, 7.65, 17.866], [-0.093, 8.627, 17.904], [-3.756, 5.096, 18.453], [-0.812, 6.061, 18.475], [-2.326, 10.206, 18.506], [1.99, 7.07, 18.539], [0.568, 1.957, 18.527], [-5.178, 9.109, 18.526], [1.724, 3.32, 19.369], [-2.57, 6.41, 19.323], [-1.17, 2.329, 19.353], [-4.092, 10.524, 19.309], [-5.497, 5.426, 19.328], [0.287, 7.414, 19.377], [-4.321, 6.763, 20.177], [-0.02, 3.666, 20.214], [-7.244, 5.758, 20.174], [-1.464, 7.767, 20.208], [-2.908, 2.665, 20.218], [2.848, 4.71, 20.203], [-6.505, 8.269, 20.837], [-2.179, 5.209, 20.802], [-0.753, 1.132, 20.828], [-3.634, 9.332, 20.799], [-5.072, 4.226, 20.803], [0.691, 6.22, 20.841], [-4.754, 7.953, 21.653], [-0.453, 4.872, 21.679], [-7.656, 6.919, 21.671], [-1.899, 8.99, 21.653], [-3.338, 3.881, 21.667], [2.431, 5.897, 21.68], [-5.906, 6.604, 22.512], [-1.605, 3.531, 22.53], [-4.474, 11.685, 22.527], [-3.025, 7.634, 22.52], [-0.166, 8.655, 22.522], [1.292, 4.539, 22.528], [-5.178, 9.136, 23.131], [-0.878, 6.09, 23.132], [0.57, 1.992, 23.142], [-2.311, 10.178, 23.132], [-3.756, 5.086, 23.128], [1.995, 7.097, 23.136], [1.733, 3.339, 23.986], [-2.614, 6.436, 23.989], [-1.181, 2.324, 23.987], [-4.048, 10.492, 23.998], [-5.493, 5.414, 23.99], [0.254, 7.452, 23.987], [-4.344, 6.756, 24.85], [-0.014, 3.664, 24.804], [-7.229, 5.734, 24.841], [-1.478, 7.794, 24.849], [-2.925, 2.679, 24.84], [2.863, 4.711, 24.832], [-6.489, 8.273, 25.471], [-2.198, 5.212, 25.435], [-0.749, 1.144, 25.466], [-3.637, 9.31, 25.48], [-5.085, 4.237, 25.477], [0.691, 6.229, 25.432], [-4.762, 7.933, 26.338], [-0.441, 4.843, 26.245], [-7.65, 6.926, 26.318], [-1.899, 9.001, 26.334], [-3.338, 3.892, 26.321], [2.421, 5.902, 26.301]]}, "structure_relaxed_in_r2scan": {"lattice_angstrom": [[4.324, 6.115, 0.0], [-8.647, 6.115, 0.0], [-2.957, 3.294, 42.923]], "species": ["O", "O", "O", "O", "O", "O", "O", "O", "O", "O", "O", "O", "Ru", "Ru", "Ru", "Ru", "Ru", "Ru", "O", "O", "O", "O", "O", "O", "O", "Zn", "O", "O", "O", "O", "O", "Zn", "Zn", "Zn", "Zn", "Te", "O", "Te", "Te", "Te", "Zn", "Zn", "Zn", "Te", "Zn", "Te", "Te", "Zn", "Te", "Te", "Te", "Zn", "Zn", "Zn", "Te", "Te", "Te", "Zn", "Zn", "Zn", "Te", "Te", "Te", "Zn", "Zn", "Zn", "Te", "Te", "Te", "Zn", "Zn", "Zn", "Te", "Te", "Te", "Zn", "Zn", "Zn", "Te", "Te", "Te", "Zn", "Zn", "Zn", "Te", "Zn", "Te", "Zn", "Te", "Zn", "Zn", "Zn", "Zn", "Te", "Te", "Te", "Zn", "Te", "Te", "Zn", "Te", "Te", "O", "Zn", "Zn", "O", "Te", "Zn", "Zn", "Zn", "O", "Zn", "O", "O", "O", "O", "O", "O", "O", "O", "O", "Ru", "Ru", "Ru", "Ru", "Ru", "Ru", "O", "O", "O", "O", "O", "O", "O", "O", "O", "O", "O", "O", "Ru", "Ru", "Ru", "Ru", "Ru", "Ru", "O", "O", "O", "O", "O", "O", "O", "O", "O", "O", "O", "O", "Ru", "Ru", "Ru", "Ru", "Ru", "Ru", "O", "O", "O", "O", "O", "O", "O", "O", "O", "O", "O", "O", "Ru", "Ru", "Ru", "Ru", "Ru", "Ru", "O", "O", "O", "O", "O", "O", "O", "O", "O", "O", "O", "O", "Ru", "Ru", "Ru", "Ru", "Ru", "Ru"], "cartesian_positions_angstrom": [[-7.295, 6.283, -15.822], [-4.38, 7.314, -15.821], [-1.523, 8.388, -15.757], [2.78, 5.344, -15.75], [-0.048, 4.336, -15.733], [-2.942, 3.279, -15.72], [-6.563, 8.804, -15.214], [-5.14, 4.811, -15.092], [-2.202, 5.845, -15.087], [-3.77, 9.874, -15.083], [0.684, 6.886, -15.044], [-0.736, 1.801, -15.045], [-6.963, 5.155, -14.346], [-3.956, 6.197, -14.339], [-5.644, 10.246, -14.288], [-1.076, 7.265, -14.274], [0.466, 3.223, -14.26], [-2.474, 2.171, -14.23], [-5.813, 6.692, -13.62], [-2.87, 7.637, -13.568], [-4.412, 11.535, -13.51], [-1.276, 3.509, -13.478], [0.068, 8.638, -13.437], [1.412, 4.63, -13.278], [-3.646, 5.3, -12.664], [-3.368, 9.088, -12.52], [-0.839, 6.304, -12.627], [-2.197, 10.484, -12.584], [-5.27, 9.062, -12.452], [2.208, 7.374, -12.478], [0.813, 1.928, -12.406], [-1.892, 4.802, -12.172], [-4.739, 3.843, -12.136], [0.927, 6.1, -12.094], [-0.499, 0.451, -11.999], [-6.122, 7.46, -11.938], [-1.241, 4.129, -10.416], [-4.249, 11.053, -9.917], [0.4, 5.021, -9.744], [-4.787, 4.208, -9.508], [-2.501, 3.244, -9.303], [2.416, 3.51, -9.152], [-4.166, 6.011, -7.647], [-2.252, 7.725, -7.649], [-8.56, 6.119, -7.583], [-6.375, 7.629, -7.553], [2.22, 7.602, -7.49], [-0.143, 6.307, -7.404], [-4.324, 4.586, -5.405], [-4.324, 10.701, -5.405], [0.0, 4.586, -5.405], [-2.162, 9.172, -5.405], [-6.486, 9.172, -5.405], [-2.162, 3.057, -5.405], [-2.162, 7.643, -3.243], [-6.486, 7.643, -3.243], [-2.162, 1.529, -3.243], [-4.324, 6.115, -3.243], [-8.647, 6.115, -3.243], [0.0, 6.115, -3.243], [-4.324, 4.586, -1.081], [-4.324, 10.701, -1.081], [0.0, 4.586, -1.081], [-2.162, 9.172, -1.081], [-6.486, 9.172, -1.081], [-2.162, 3.057, -1.081], [-2.162, 7.643, 1.081], [-6.486, 7.643, 1.081], [-2.162, 1.529, 1.081], [-4.324, 6.115, 1.081], [-8.647, 6.115, 1.081], [0.0, 6.115, 1.081], [-4.324, 4.586, 3.243], [-4.324, 10.701, 3.243], [0.0, 4.586, 3.243], [-2.162, 9.172, 3.243], [-6.486, 9.172, 3.243], [-2.162, 3.057, 3.243], [-2.162, 7.643, 5.405], [-6.486, 7.643, 5.405], [-2.162, 1.529, 5.405], [-4.324, 6.115, 5.405], [-8.647, 6.115, 5.405], [0.0, 6.115, 5.405], [-4.34, 10.646, 7.503], [2.094, 3.118, 7.488], [-4.307, 4.545, 7.525], [-2.15, 9.172, 7.583], [-0.008, 4.648, 7.599], [-2.11, 3.023, 7.59], [-4.318, 6.437, 9.279], [-0.168, 0.207, 9.353], [0.174, 6.225, 9.75], [-6.549, 7.698, 9.753], [-2.137, 7.704, 9.861], [-2.157, 1.795, 9.853], [-6.539, 5.936, 11.819], [-4.686, 11.432, 11.903], [0.102, 4.818, 12.027], [-1.868, 6.49, 12.311], [-4.26, 4.973, 12.436], [-4.708, 8.91, 13.105], [-1.227, 7.427, 13.904], [-0.194, 9.044, 14.09], [0.802, 6.229, 14.141], [-2.684, 2.114, 14.254], [-0.807, 2.031, 14.484], [1.931, 3.379, 14.781], [-4.247, 10.685, 15.091], [-5.543, 5.615, 15.02], [-0.048, 3.643, 15.185], [-2.443, 6.766, 15.183], [2.513, 5.172, 15.142], [-7.366, 6.012, 15.26], [-4.282, 6.939, 15.458], [-4.928, 3.887, 15.796], [0.464, 6.48, 16.063], [-2.084, 5.146, 16.152], [-0.942, 1.327, 16.249], [-3.583, 9.338, 16.288], [-6.496, 8.325, 16.267], [2.182, 5.934, 16.997], [-0.332, 4.946, 16.992], [-7.693, 6.962, 17.036], [-4.742, 7.97, 17.065], [-3.291, 3.916, 17.115], [-1.835, 9.054, 17.138], [-4.583, 11.682, 17.749], [-5.926, 6.563, 17.817], [-1.558, 3.575, 17.878], [1.329, 4.433, 17.885], [-2.97, 7.642, 17.882], [-0.096, 8.654, 17.923], [-3.739, 5.095, 18.47], [-0.817, 6.084, 18.491], [-2.36, 10.188, 18.516], [1.979, 7.075, 18.548], [0.575, 1.951, 18.53], [-5.182, 9.093, 18.535], [1.722, 3.314, 19.388], [-2.582, 6.41, 19.347], [-1.167, 2.334, 19.354], [-4.103, 10.524, 19.319], [-5.507, 5.419, 19.339], [0.284, 7.427, 19.381], [-4.343, 6.778, 20.186], [-0.03, 3.69, 20.222], [-7.259, 5.779, 20.17], [-1.478, 7.787, 20.213], [-2.916, 2.694, 20.218], [2.833, 4.732, 20.209], [-6.519, 8.288, 20.848], [-2.193, 5.225, 20.818], [-0.767, 1.152, 20.83], [-3.643, 9.348, 20.805], [-5.081, 4.238, 20.812], [0.679, 6.252, 20.848], [-4.767, 7.964, 21.674], [-0.458, 4.886, 21.694], [-7.662, 6.928, 21.686], [-1.907, 8.998, 21.667], [-3.343, 3.889, 21.681], [2.424, 5.909, 21.693], [-5.905, 6.587, 22.521], [-1.602, 3.526, 22.537], [-4.474, 11.675, 22.531], [-3.028, 7.622, 22.526], [-0.164, 8.644, 22.528], [1.292, 4.537, 22.537], [-5.177, 9.127, 23.151], [-0.879, 6.086, 23.142], [0.568, 1.984, 23.154], [-2.308, 10.166, 23.154], [-3.756, 5.074, 23.146], [1.993, 7.093, 23.149], [1.722, 3.35, 23.993], [-2.623, 6.442, 23.994], [-1.183, 2.33, 23.994], [-4.052, 10.501, 24.009], [-5.499, 5.421, 24.004], [0.249, 7.459, 23.991], [-4.356, 6.778, 24.865], [-0.028, 3.682, 24.82], [-7.241, 5.756, 24.856], [-1.489, 7.806, 24.861], [-2.94, 2.693, 24.858], [2.855, 4.733, 24.849], [-6.501, 8.299, 25.487], [-2.211, 5.225, 25.444], [-0.758, 1.167, 25.488], [-3.635, 9.331, 25.497], [-5.092, 4.253, 25.495], [0.675, 6.242, 25.439], [-4.77, 7.943, 26.35], [-0.447, 4.843, 26.254], [-7.656, 6.93, 26.34], [-1.895, 8.994, 26.343], [-3.337, 3.887, 26.336], [2.41, 5.908, 26.314]]}}, {"contact_face": "(110)", "contact_strains_percent": [2.4, -1.6], "area_angstrom2": 79.3, "formula": "O73Ru32Te41Zn44", "electron_barrier_eV": 1.71, "hole_barrier_eV": 0.25, "interface_energy_J_per_m2": 0.1, "rough_electron_barriers_at_the_semiconductors_upper_and_lower_faces_from_the_field_in_its_middle_eV": [1.33, 2.1], "k_mesh": [4, 2, 1], "largest_force_eV_per_angstrom": 0.105, "relaxation_settled": true, "thickest_mixed_layer_angstrom": 1.5, "contact_atoms": 105, "contact_atoms_over_3.6_angstrom_from_the_semiconductors": 56, "structure_from_the_learned_potential": {"lattice_angstrom": [[0.0, 6.115, 0.0], [-12.971, 0.0, 0.0], [5.773, 1.411, 43.295]], "species": ["O", "O", "O", "O", "Ru", "Ru", "Ru", "Ru", "Ru", "Ru", "O", "O", "Ru", "O", "Ru", "O", "O", "O", "O", "O", "O", "O", "O", "O", "O", "O", "O", "O", "Zn", "Zn", "Zn", "Zn", "Te", "Zn", "Te", "Te", "O", "Te", "Te", "Te", "Zn", "Zn", "Te", "Zn", "Zn", "Zn", "Te", "Te", "Zn", "Te", "Zn", "Te", "Te", "Zn", "Te", "Te", "Te", "Zn", "Zn", "Zn", "Te", "Te", "Te", "Zn", "Zn", "Zn", "Te", "Te", "Te", "Zn", "Zn", "Zn", "Te", "Te", "Te", "Zn", "Zn", "Zn", "Te", "Te", "Te", "Zn", "Zn", "Zn", "Te", "Te", "Te", "Zn", "Zn", "Zn", "Zn", "Te", "Te", "Zn", "Te", "Zn", "Zn", "Te", "Zn", "Te", "Zn", "Te", "Zn", "Zn", "Te", "Te", "Te", "Te", "Zn", "Zn", "Zn", "Zn", "Te", "Zn", "O", "O", "O", "O", "O", "O", "O", "O", "O", "O", "O", "O", "O", "O", "Ru", "Ru", "Ru", "O", "Ru", "O", "Ru", "Ru", "Ru", "Ru", "O", "O", "O", "O", "O", "O", "O", "O", "O", "O", "O", "O", "Ru", "Ru", "Ru", "Ru", "Ru", "Ru", "Ru", "Ru", "O", "O", "O", "O", "O", "O", "O", "O", "O", "O", "O", "O", "O", "O", "O", "O", "Ru", "Ru", "Ru", "Ru", "Ru", "Ru", "Ru", "Ru", "O", "O", "O", "O", "O", "O", "O", "O"], "cartesian_positions_angstrom": [[-11.246, 4.19, -18.265], [-4.774, 1.173, -18.293], [-4.762, 4.219, -18.268], [-11.199, 1.123, -18.253], [-1.564, 1.198, -17.132], [-4.7, 5.778, -17.082], [-11.244, 5.706, -17.057], [-1.546, 4.212, -17.111], [-11.278, 2.656, -17.043], [-8.035, 1.223, -17.024], [-2.775, 5.77, -17.09], [-2.816, 2.696, -17.083], [-8.007, 4.212, -16.997], [-0.266, 2.677, -17.095], [-4.762, 2.662, -17.022], [-6.72, 2.697, -16.984], [-0.267, 5.764, -17.042], [-9.328, 2.716, -16.944], [-9.27, 5.746, -16.937], [-6.72, 5.785, -16.902], [-4.642, 4.248, -15.77], [-11.558, 4.093, -15.618], [-11.329, 1.108, -15.572], [-4.759, 1.145, -15.582], [-1.547, 1.272, -15.132], [-1.415, 4.31, -15.076], [-7.952, 1.288, -14.938], [-7.717, 4.339, -14.894], [-0.017, 0.212, -14.861], [-6.467, 6.087, -14.797], [-9.806, 0.942, -14.39], [-3.254, 0.915, -14.298], [-12.915, 3.451, -14.261], [-7.121, 2.748, -13.91], [-4.521, 4.624, -13.756], [-9.317, 4.612, -13.581], [-12.571, 5.14, -13.358], [-1.965, 1.832, -12.085], [-6.343, 1.513, -11.829], [-10.741, 1.535, -11.817], [-0.017, 0.093, -11.69], [-8.505, 0.088, -11.579], [-4.327, 4.702, -9.928], [-2.308, 3.062, -9.756], [-6.379, 3.113, -9.694], [-10.813, 3.143, -9.679], [-0.057, 4.564, -9.669], [-8.605, 4.562, -9.56], [-4.313, 6.045, -7.657], [-2.188, 1.533, -7.579], [-0.026, 0.022, -7.556], [-6.445, 1.53, -7.557], [-10.821, 1.535, -7.561], [-8.627, 0.066, -7.503], [0.0, 4.586, -5.405], [-8.647, 4.586, -5.405], [-4.324, 4.586, -5.405], [-10.809, 3.057, -5.405], [-6.486, 3.057, -5.405], [-2.162, 3.057, -5.405], [-10.809, 1.529, -3.243], [-6.486, 1.529, -3.243], [-2.162, 1.529, -3.243], [-8.647, 0.0, -3.243], [-4.324, 0.0, -3.243], [0.0, 0.0, -3.243], [-8.647, 4.586, -1.081], [-4.324, 4.586, -1.081], [0.0, 4.586, -1.081], [-6.486, 3.057, -1.081], [-2.162, 3.057, -1.081], [-10.809, 3.057, -1.081], [-6.486, 1.529, 1.081], [-2.162, 1.529, 1.081], [-10.809, 1.529, 1.081], [-4.324, 0.0, 1.081], [0.0, 0.0, 1.081], [-8.647, 0.0, 1.081], [-4.324, 4.586, 3.243], [0.0, 4.586, 3.243], [-8.647, 4.586, 3.243], [-2.162, 3.057, 3.243], [-10.809, 3.057, 3.243], [-6.486, 3.057, 3.243], [-2.162, 1.529, 5.405], [-10.809, 1.529, 5.405], [-6.486, 1.529, 5.405], [0.0, 0.0, 5.405], [-8.647, 0.0, 5.405], [-4.324, 0.0, 5.405], [-2.132, 3.144, 7.476], [-4.354, 4.564, 7.53], [-12.912, 4.584, 7.554], [-6.555, 3.066, 7.541], [-8.682, 4.607, 7.63], [-10.772, 2.95, 7.661], [-4.32, 0.105, 9.565], [-2.128, 1.527, 9.571], [-12.805, 0.136, 9.603], [-6.563, 1.454, 9.679], [-8.823, 6.086, 9.868], [-10.783, 1.678, 9.973], [-6.533, 3.37, 11.374], [-2.201, 3.329, 11.426], [-4.351, 4.735, 11.745], [-0.061, 4.696, 11.758], [-8.678, 4.542, 12.253], [-2.348, 1.779, 13.498], [-11.15, 4.106, 13.532], [-0.738, 5.816, 14.032], [-4.875, 1.392, 14.199], [-7.097, 4.621, 14.458], [-10.174, 1.142, 14.454], [-4.024, 4.554, 14.508], [-11.589, 2.514, 14.561], [-5.489, 3.106, 14.605], [-11.745, 5.731, 14.606], [-5.538, 5.831, 14.688], [-2.282, 5.452, 15.209], [-8.809, 2.444, 15.292], [-8.717, 5.7, 15.349], [-2.248, 2.51, 15.385], [-10.601, 1.021, 16.454], [-6.826, 4.183, 16.585], [-0.29, 1.005, 16.606], [-4.148, 4.188, 16.655], [-4.215, 1.109, 16.685], [-0.239, 4.089, 16.678], [-5.472, 2.708, 16.709], [-11.994, 2.56, 16.683], [-11.98, 5.61, 16.701], [-6.659, 1.14, 16.763], [-2.247, 0.986, 16.729], [-10.755, 4.084, 16.72], [-2.159, 4.097, 16.738], [-8.832, 4.097, 16.711], [-5.476, 5.714, 16.781], [-8.539, 1.045, 16.787], [-2.203, 2.535, 17.941], [-2.21, 5.602, 17.969], [-8.704, 2.587, 17.946], [-8.682, 5.613, 17.942], [-5.466, 5.628, 18.676], [-11.986, 5.631, 18.621], [-5.462, 2.602, 18.642], [-12.004, 2.543, 18.608], [-7.457, 1.045, 19.878], [-0.971, 1.024, 19.91], [-7.448, 4.098, 19.902], [-0.974, 4.083, 19.9], [-2.236, 5.61, 19.922], [-8.721, 5.619, 19.883], [-2.234, 2.548, 19.906], [-8.723, 2.575, 19.885], [-5.478, 1.051, 19.893], [-11.967, 1.032, 19.868], [-5.471, 4.097, 19.907], [-11.972, 4.09, 19.858], [-3.502, 1.03, 19.902], [-9.986, 1.038, 19.863], [-3.495, 4.084, 19.91], [-9.997, 4.096, 19.863], [-5.477, 5.637, 21.136], [-11.964, 5.617, 21.112], [-5.48, 2.568, 21.143], [-11.965, 2.566, 21.104], [-2.238, 5.624, 21.868], [-8.722, 5.627, 21.813], [-2.237, 2.562, 21.862], [-8.723, 2.567, 21.816], [-4.211, 1.028, 23.095], [-10.708, 1.042, 23.051], [-4.218, 4.088, 23.091], [-10.699, 4.099, 23.047], [-11.97, 5.623, 23.07], [-5.48, 5.617, 23.081], [-11.97, 2.576, 23.05], [-5.476, 2.55, 23.088], [-2.235, 1.038, 23.115], [-8.729, 1.038, 23.045], [-2.241, 4.094, 23.108], [-8.721, 4.098, 23.041], [-0.258, 1.042, 23.085], [-6.751, 1.031, 23.079], [-0.267, 4.099, 23.082], [-6.744, 4.086, 23.077], [-2.245, 5.624, 24.37], [-8.741, 5.627, 24.276], [-2.251, 2.573, 24.354], [-8.734, 2.571, 24.257]]}, "structure_relaxed_in_r2scan": {"lattice_angstrom": [[0.0, 6.115, 0.0], [-12.971, 0.0, 0.0], [5.809, 1.406, 43.308]], "species": ["O", "O", "O", "O", "Ru", "Ru", "Ru", "Ru", "Ru", "Ru", "O", "O", "Ru", "O", "Ru", "O", "O", "O", "O", "O", "O", "O", "O", "O", "O", "O", "O", "O", "Zn", "Zn", "Zn", "Zn", "Te", "Zn", "Te", "Te", "O", "Te", "Te", "Te", "Zn", "Zn", "Te", "Zn", "Zn", "Zn", "Te", "Te", "Zn", "Te", "Zn", "Te", "Te", "Zn", "Te", "Te", "Te", "Zn", "Zn", "Zn", "Te", "Te", "Te", "Zn", "Zn", "Zn", "Te", "Te", "Te", "Zn", "Zn", "Zn", "Te", "Te", "Te", "Zn", "Zn", "Zn", "Te", "Te", "Te", "Zn", "Zn", "Zn", "Te", "Te", "Te", "Zn", "Zn", "Zn", "Zn", "Te", "Te", "Zn", "Te", "Zn", "Zn", "Te", "Zn", "Te", "Zn", "Te", "Zn", "Zn", "Te", "Te", "Te", "Te", "Zn", "Zn", "Zn", "Zn", "Te", "Zn", "O", "O", "O", "O", "O", "O", "O", "O", "O", "O", "O", "O", "O", "O", "Ru", "Ru", "Ru", "O", "Ru", "O", "Ru", "Ru", "Ru", "Ru", "O", "O", "O", "O", "O", "O", "O", "O", "O", "O", "O", "O", "Ru", "Ru", "Ru", "Ru", "Ru", "Ru", "Ru", "Ru", "O", "O", "O", "O", "O", "O", "O", "O", "O", "O", "O", "O", "O", "O", "O", "O", "Ru", "Ru", "Ru", "Ru", "Ru", "Ru", "Ru", "Ru", "O", "O", "O", "O", "O", "O", "O", "O"], "cartesian_positions_angstrom": [[-11.262, 4.19, -18.277], [-4.803, 1.178, -18.299], [-4.796, 4.217, -18.301], [-11.219, 1.127, -18.274], [-1.584, 1.194, -17.146], [-4.738, 5.762, -17.088], [-11.275, 5.7, -17.055], [-1.569, 4.213, -17.129], [-11.294, 2.655, -17.044], [-8.05, 1.215, -17.008], [-2.812, 5.762, -17.088], [-2.845, 2.699, -17.083], [-8.033, 4.23, -17.005], [-0.287, 2.672, -17.128], [-4.792, 2.68, -17.039], [-6.745, 2.713, -16.996], [-0.29, 5.769, -17.095], [-9.349, 2.716, -16.93], [-9.312, 5.751, -16.912], [-6.745, 5.782, -16.934], [-4.676, 4.248, -15.801], [-11.587, 4.113, -15.687], [-11.352, 1.105, -15.603], [-4.772, 1.153, -15.626], [-1.537, 1.273, -15.143], [-1.387, 4.339, -15.095], [-7.95, 1.292, -14.937], [-7.71, 4.365, -14.885], [-0.023, 0.2, -14.828], [-6.453, 6.128, -14.706], [-9.826, 0.97, -14.394], [-3.254, 0.884, -14.329], [-12.956, 3.439, -14.233], [-7.083, 2.763, -13.925], [-4.49, 4.602, -13.78], [-9.312, 4.629, -13.611], [-12.578, 5.104, -13.336], [-1.929, 1.849, -12.11], [-6.362, 1.507, -11.83], [-10.739, 1.529, -11.825], [0.007, 0.088, -11.668], [-8.501, 0.06, -11.576], [-4.304, 4.709, -9.954], [-2.286, 3.076, -9.75], [-6.358, 3.125, -9.694], [-10.794, 3.137, -9.676], [-0.04, 4.561, -9.658], [-8.59, 4.555, -9.554], [-4.308, 6.029, -7.665], [-2.187, 1.531, -7.586], [-0.02, 0.028, -7.55], [-6.43, 1.53, -7.561], [-10.814, 1.534, -7.557], [-8.616, 0.071, -7.503], [0.0, 4.586, -5.405], [-8.647, 4.586, -5.405], [-4.324, 4.586, -5.405], [-10.809, 3.057, -5.405], [-6.486, 3.057, -5.405], [-2.162, 3.057, -5.405], [-10.809, 1.529, -3.243], [-6.486, 1.529, -3.243], [-2.162, 1.529, -3.243], [-8.647, 0.0, -3.243], [-4.324, 0.0, -3.243], [0.0, 0.0, -3.243], [-8.647, 4.586, -1.081], [-4.324, 4.586, -1.081], [0.0, 4.586, -1.081], [-6.486, 3.057, -1.081], [-2.162, 3.057, -1.081], [-10.809, 3.057, -1.081], [-6.486, 1.529, 1.081], [-2.162, 1.529, 1.081], [-10.809, 1.529, 1.081], [-4.324, 0.0, 1.081], [0.0, 0.0, 1.081], [-8.647, 0.0, 1.081], [-4.324, 4.586, 3.243], [0.0, 4.586, 3.243], [-8.647, 4.586, 3.243], [-2.162, 3.057, 3.243], [-10.809, 3.057, 3.243], [-6.486, 3.057, 3.243], [-2.162, 1.529, 5.405], [-10.809, 1.529, 5.405], [-6.486, 1.529, 5.405], [0.0, 0.0, 5.405], [-8.647, 0.0, 5.405], [-4.324, 0.0, 5.405], [-2.126, 3.134, 7.484], [-4.348, 4.565, 7.532], [-12.905, 4.582, 7.559], [-6.556, 3.072, 7.534], [-8.679, 4.61, 7.636], [-10.762, 2.944, 7.648], [-4.313, 0.122, 9.545], [-2.113, 1.53, 9.591], [-12.786, 0.134, 9.601], [-6.566, 1.46, 9.678], [-8.819, 6.078, 9.867], [-10.766, 1.678, 9.956], [-6.507, 3.344, 11.402], [-2.192, 3.379, 11.398], [-4.358, 4.761, 11.737], [-0.053, 4.733, 11.775], [-8.666, 4.505, 12.256], [-2.318, 1.837, 13.525], [-11.166, 4.111, 13.566], [-0.731, 5.876, 14.079], [-4.858, 1.368, 14.147], [-7.109, 4.655, 14.468], [-10.168, 1.15, 14.484], [-4.012, 4.541, 14.513], [-11.588, 2.518, 14.593], [-5.458, 3.072, 14.618], [-11.744, 5.716, 14.634], [-5.525, 5.82, 14.699], [-2.277, 5.462, 15.25], [-8.822, 2.427, 15.303], [-8.722, 5.716, 15.362], [-2.247, 2.504, 15.456], [-10.605, 1.008, 16.474], [-6.808, 4.175, 16.616], [-0.281, 1.007, 16.608], [-4.155, 4.175, 16.69], [-4.198, 1.105, 16.724], [-0.262, 4.074, 16.694], [-5.465, 2.678, 16.727], [-11.994, 2.571, 16.703], [-11.983, 5.588, 16.714], [-6.664, 1.13, 16.765], [-2.244, 0.982, 16.77], [-10.73, 4.083, 16.746], [-2.165, 4.079, 16.76], [-8.815, 4.094, 16.741], [-5.467, 5.718, 16.791], [-8.524, 1.037, 16.82], [-2.203, 2.53, 17.997], [-2.208, 5.596, 18.008], [-8.699, 2.591, 17.977], [-8.678, 5.602, 17.978], [-5.482, 5.629, 18.682], [-12.003, 5.614, 18.628], [-5.476, 2.587, 18.654], [-12.015, 2.548, 18.618], [-7.458, 1.04, 19.896], [-0.975, 1.019, 19.931], [-7.452, 4.093, 19.924], [-0.976, 4.079, 19.928], [-2.245, 5.604, 19.952], [-8.738, 5.619, 19.904], [-2.247, 2.546, 19.932], [-8.736, 2.568, 19.902], [-5.49, 1.044, 19.905], [-11.98, 1.026, 19.869], [-5.484, 4.095, 19.907], [-11.982, 4.084, 19.871], [-3.52, 1.023, 19.922], [-10.016, 1.034, 19.876], [-3.522, 4.081, 19.928], [-10.017, 4.092, 19.875], [-5.486, 5.625, 21.159], [-11.972, 5.616, 21.127], [-5.487, 2.566, 21.158], [-11.972, 2.555, 21.123], [-2.244, 5.619, 21.881], [-8.721, 5.62, 21.817], [-2.244, 2.561, 21.873], [-8.725, 2.561, 21.816], [-4.208, 1.024, 23.104], [-10.698, 1.038, 23.062], [-4.204, 4.083, 23.106], [-10.694, 4.093, 23.055], [-11.969, 5.621, 23.075], [-5.48, 5.609, 23.095], [-11.968, 2.568, 23.064], [-5.479, 2.552, 23.097], [-2.241, 1.036, 23.14], [-8.727, 1.033, 23.058], [-2.236, 4.089, 23.14], [-8.719, 4.091, 23.054], [-0.273, 1.037, 23.096], [-6.755, 1.028, 23.09], [-0.273, 4.093, 23.094], [-6.757, 4.08, 23.094], [-2.25, 5.624, 24.393], [-8.745, 5.622, 24.286], [-2.25, 2.565, 24.387], [-8.74, 2.56, 24.271]]}}], "notes_on_the_results": {"notes": ["the chemical potentials given are in the middle of the range that the two crystals allow; the search could add or remove atoms at those, as if from a reservoir, and the interface energy includes what that gained; had the two crystals been their only source, with pure elements left over, the same cells would give about 1.3 J/m², or less if those elements reacted in turn", "at hole barriers under −0.01 eV the Fermi level is inside r²SCAN's own valence band, whose holes may hold the barrier up", "in 2 of its 3 cells the two crystals have mixed, so the interface isn't abrupt: the barrier there is that of the mixed layer found, and not of the contact's own crystal and face, and the interface energy includes the heat of that reaction, as far as this thin cell and short search let it go", "the calculated gap is 0.2 to 0.4 eV narrower than the measured one"]}, "run_times": ["structure search with the learned potential PET-MAD, 6 runs (118 to 199 atoms): 810 to 995 s each on 16 vCPUs (AMD EPYC).", "r²SCAN relaxation in our DFT code, 3 runs (121 to 199 atoms): 139 to 912 s each on 16 vCPUs (AMD EPYC, Intel Xeon).", "r²SCAN single point in our DFT code (121 atoms): 350 s on 16 vCPUs (AMD EPYC).", "r²SCAN single point in our DFT code (199 atoms): 316 s on 60 vCPUs (AMD EPYC).", "r²SCAN single point in our DFT code (190 atoms): 262 s on 16 vCPUs (AMD EPYC)."]}